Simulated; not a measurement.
{"formula": "Sc3Pd5Zn", "space_group": "P6_3/mcm", "property": "orbital make-up of the electronic states", "method": {"name": "r²SCAN, with Löwdin's projections of the states", "program": "our DFT code", "known_error": "In our tests on 61 crystals, our DFT code and VASP agreed within 0.05 eV on a centre and 1 point on a share nine times in ten, but another choice of orbitals often changes a share by 10 to 60% of itself, and typically moves a centre by 0.1 eV, or by 0.3 for an early metal's d and 0.7 for a metal's p."}, "notes": ["Our DFT code projects the states on free atoms' orbitals, made orthogonal by Löwdin's method, and our own script averages over energy, so counts and shares are approximate.", "A shell's centre is the mean energy of the middle 80% of its filled states, over all its element's atoms, and its marks are the means around their 10% and 90% points. Its count includes its share of the bonds, so a formally empty shell has one too.", "In our tests against measurement (in arXiv:1505.05245 and arXiv:2007.11150), r²SCAN put the d states of Zn and Cd 1.6 to 3.2 eV too high.", "Energies are from the Fermi level, and states are counted down to −12 eV, or −17 for Sc 3d and Zn 3d. A shell may have gaps between its marks, so its centre is a mean and needn't be a level. Weight in a distant band can pull a mark far out, and the centre too.", "Densities of states are of both spins, and are converged to about 5%, except beside narrow peaks and in dips. Those at the Fermi level are averaged over about 0.1 eV, so beside a steep edge they take in its tail.", "The rest of the states lies in shells that aren't named, such as most elements' outer s, or in no orbital, as between the atoms. Most metals' empty p shells aren't projected on, so their neighbours' counts and shares take in part of that weight.", "The d shell of Sc is wide enough to take in part of the neighbours' states, so its weight in the filled states and at the Fermi level can be too high."], "values": {"filled_shells": {"Sc 3d": {"electrons_per_atom": 1.7, "centre_eV": -2.74, "lower_mark_eV": -4.8, "upper_mark_eV": -0.3}, "Pd 4d": {"electrons_per_atom": 9.3, "centre_eV": -3.46, "lower_mark_eV": -4.7, "upper_mark_eV": -2.1}, "Zn 3d": {"electrons_per_atom": 10.0, "centre_eV": -7.34, "lower_mark_eV": -7.6, "upper_mark_eV": -7.0}}, "states_at_the_fermi_level_per_eV_per_atom": 0.48, "mean_states_per_eV_per_atom_in_ranges_from_the_fermi_level": {"−1.5 to 0 eV": 0.39, "−0.3 to 0 eV": 0.49, "0 to 0.3 eV": 0.52, "0 to 1.5 eV": 0.62}, "shares_at_the_fermi_level_percent": {"Sc 3d": 45, "Pd 4d": 17, "the rest": 38}, "states_at_the_fermi_level_per_eV_per_atom_of_its_element": {"Sc 3d": 0.64, "Pd 4d": 0.15, "Zn 3d": 0.013}}, "structure": {"cell": {"a": 7.926, "c": 5.502}, "sites": [["Sc", "6g", 0.364, 0, 0.25], ["Pd", "4d", "1/3", "2/3", 0], ["Pd", "6g", 0.7001, 0, 0.25], ["Zn", "2b", 0, 0, 0]], "relaxed_in": "r²SCAN", "starting_structure": "a calculated one from the Alexandria database"}, "ground_state": {"method": "r²SCAN", "program": "our DFT code", "energy_above_hull_meV_per_atom": 54, "magnetic_order": "none"}, "notes_on_the_results": {"notes": ["Within 1.5 eV of the Fermi level the density of states, per eV and atom and averaged over about 0.1 eV, is highest (0.79) at the upper end of that range. Within 1.5 eV of the Fermi level it is lowest (0.21) at −1.30 eV."]}, "run_times": {"this_property": ["Our DFT code, r²SCAN single point with density of states (18 atoms, 175 k-points, 1,200-point k-mesh for the density of states): 87 s on 16 vCPUs (Intel Xeon)."]}}